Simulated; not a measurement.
{"formula": "Rb3H3P2O8", "space_group": "C2/m", "property": "relaxed structure and formation energy", "method": {"name": "r²SCAN", "program": "dft", "known_error": "On oxides and halides in our tests, it missed measured formation enthalpies by 0.07 eV per atom and volumes by 1% on average. Its competing phases and elements may have used any of our builds. Put on one zero, their energies agreed within 0.13 meV per atom in nine of ten, but about one magnetic run in fifty ended in another state."}, "notes": ["A learned potential took the relaxation's first steps, and DFT finished it. No distortion of lower symmetry was looked for, except any that an order of spins or orbitals brings, so the crystal may be unstable against one.", "The hull is built from a list of measured and predicted phases of these elements, in the same method. Most of those were relaxed by a learned potential and then loosely by DFT, which in a few left the potential's cell as it was.", "A label such as Rb1 counts that element's sites, in the structure's order.", "The formation energy is relative to bcc Rb, H₂ molecules, black P (measured enthalpies usually start from red P or else from white P, which lies higher) and O₂ molecules.", "Our list of phases has no other structure of this formula, so none was compared.", "The gap in r²SCAN is typically 20 to 30% too narrow, by our tests."], "structure": {"cell": {"a": 10.696, "b": 6.048, "c": 7.448, "beta": 108.81}, "sites": [["Rb", "2a", 0, 0, 0], ["Rb", "4i", 0.2361, 0, 0.6398], ["H", "2b", 0, 0.5, 0], ["H", "4h", 0, 0.2888, 0.5], ["P", "4i", 0.4022, 0, 0.2383], ["O", "4i", 0.2683, 0, 0.2642], ["O", "4i", 0.3952, 0, 0.0273], ["O", "8j", 0.0155, 0.291, 0.668]], "relaxed_in": "r²SCAN", "before_relaxation": {"source": "a calculated one from the Open Quantum Materials Database", "space_group": "C2/m", "cell": {"a": 10.526, "b": 5.965, "c": 7.443, "beta": 108.95}, "sites": [["Rb", "2a", 0, 0, 0], ["Rb", "4i", 0.2364, 0, 0.639], ["H", "2b", 0, 0.5, 0], ["H", "4h", 0, 0.2855, 0.5], ["P", "4i", 0.3997, 0, 0.2369], ["O", "4i", 0.2632, 0, 0.2642], ["O", "4i", 0.3917, 0, 0.0241], ["O", "8j", 0.0159, 0.2865, 0.6691]]}}, "values": {"formation_energy_eV_per_atom": -2.074, "energy_above_hull_meV_per_atom": 0, "cohesive_energy_eV_per_atom": 4.5, "band_gap_eV": 5.88, "gap_is_direct": false, "least_direct_gap_eV": 5.89, "density_g_per_cm3": 3.27, "volume_Å3_per_atom": 14.25, "magnetic_order": "none", "dimensions_of_bonding": 3, "is_polar": false, "nearest_neighbours_Å": {"H–O": 1.2, "P–O": 1.51, "Rb–O": 2.84}, "neighbours": {"Rb1 and Rb2": "10 O at 2.84 to 3.41 Å [more O from 3.92 Å]", "H1 and H2": "2 O at 1.20 to 1.21 Å (179 to 180° apart)", "P": "4 O (1 at 1.51, 1 at 1.55 and 2 at 1.57 Å)", "O1": "1 P at 1.51 Å and 4 Rb (1 at 2.91, 1 at 2.93 and 2 at 3.11 Å)", "O2": "1 H at 1.20 Å, 1 P at 1.55 Å and 3 Rb (1 at 2.84 and 2 at 3.25 Å)", "O3": "1 H at 1.21 Å, 1 P at 1.57 Å and 4 Rb at 3.00 to 3.41 Å"}, "shortest_distances_of_other_pairs_Å": {"Rb–P": 3.61, "Rb–Rb": 3.74}, "lowest_mixture_of_other_formulas": [{"formula": "Rb2HPO4", "space_group": "P2_1", "share_of_atoms": 0.5, "formation_energy_eV_per_atom": -2.175, "structure_is_by_analogy": true}, {"formula": "RbH2PO4", "space_group": "Fdd2", "share_of_atoms": 0.5, "formation_energy_eV_per_atom": -1.96, "structure_is_from": "the Materials Project"}], "energy_above_that_mixture_meV_per_atom": -6}, "notes_on_the_results": {"notes": ["The relaxed crystal is itself among the listed phases, one from OQMD.", "No moments survive from a start with parallel spins.", "The band gap is indirect, from the zone-boundary point k = (1, 0, 0) to Γ. The least direct gap lies at Γ. Here k is in the reciprocal axes of the conventional cell."]}, "run_times": {"relaxation_and_ground_state": ["The learned potential PET-MAD, first guess at the structure, which DFT may not use (16 atoms): 10 s on 4 vCPUs (Intel Xeon).", "r²SCAN single point (16 atoms, 48 k-points, spin-polarised): 11 s on 4 vCPUs (Intel Xeon).", "r²SCAN single point (16 atoms, 180 k-points): 6 s on 16 vCPUs (Intel Xeon).", "r²SCAN relaxation (16 atoms, 48 k-points, 7 steps): 8 s on 16 vCPUs (AMD EPYC).", "r²SCAN single point with band energies (16 atoms, 45 k-points, bands at 106 k-points): 6 s on 16 vCPUs (AMD EPYC).", "r²SCAN single point with band energies (16 atoms, 45 k-points, bands at 29 k-points): 16 s on 4 vCPUs (Intel Xeon).", "Together these used 7.8 vCPU-minutes."]}}